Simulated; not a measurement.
{"material": "amorphous SiO₂/largely crystalline HfO₂ with an oxide layer of In, at 3.6×10¹⁴ cations/cm²", "family": "thinner and thicker dipole layers between amorphous silica and largely crystalline hafnia", "design": {"dopant": "In", "codopant": null, "share": 50, "cations": 4}, "added_cations_1e14_per_cm2": {"In": 3.63}, "method": "Learned potentials made this structure. NEP89 quenched the two films, and PET-MAD relaxed them, and then, with every mass set to 25 u, melted the middle of the stack at 5000 K, held it at 3200 K for 4.5 ps, cooled it to 1400 K in 9 ps and then to 100 K, and relaxed it. r²SCAN at 500 eV (PAW, Γ point, dipole correction) then relaxed it for up to 12 steps, towards 0.12 eV/Å. Atoms tagged 0 stayed where the potentials put them, and those tagged 2 moved as one body. The undoped stacks' and crystalline oxides' values were calculated beforehand in the DFT code, with the same PAW files. A threshold shift is the vacuum step of a blank, which is the same stack with a layer of HfO₂, less this stack's. The blank's layer has as many cations as this one. What HSE06 adds to the blank is taken from a blank with eight. No cell was tested for whether bonds still join the silica to the hafnia.", "check_against_measurements": "At this dose the method failed its check. With La, Al and Y, mean shifts from the blank were 0.165 V off, where predicting no shift gives 0.166, though the three came out in the measured order. From the stack with no layer, which wasn't the check's zero, they were 0.05 V off. The measured values were interpolated or scaled from other doses, and the other elements and quantities are unchecked at this one. No measured shift was compared for In.", "limits": "There is no silicon channel, gate metal or fixed charge, and the layer was put at the interface by hand. The potentials have no explicit long-range electrostatics. PET-MAD's energies favour large dipoles more than r²SCAN's do, so it probably exaggerates differences between layers. The slab's free faces can set its gap. The melt's height is fixed by an assumed volume for each oxide, which the added thickness mostly repeats.", "note": "This is one small glass. Its step scatters from glass to glass by 0.6 to 1.2 V, depending on the layer, so only the mean of many is a prediction. A state's shares are as the DFT code divides it among the atoms, and another division would give other shares.", "zero_of_the_shifts": "The blank only adds HfO₂ to HfO₂, which should shift nothing, yet its vacuum step lies 0.21 ± 0.05 V from that of the stack with no layer, for an unknown cause. So the zero of these shifts is unsure by about that much, and those from the blank were mostly more negative than the measured ones. This layer's mean shift is negative from the blank and positive from the stack with no layer, so the calculation doesn't show which way it moves a threshold.", "threshold_shift_of_all_cells_V": {"mean": -0.152, "standard_error": 0.062, "cells": 127, "mean_from_the_stack_with_no_layer": 0.06}, "r2SCAN": {"vacuum_step_hafnia_less_silica_eV": -1.215, "slab_gap_eV": 2.717, "highest_filled_state_shares": {"O": 0.94, "Si": 0.04, "Hf": 0.0, "In": 0.02}, "lowest_empty_state_shares": {"O": 0.54, "Si": 0.03, "Hf": 0.08, "In": 0.36}, "threshold_shift_V": -0.196, "largest_force_left_eV_per_angstrom": 0.106, "dopants": {"In": {"effective_coordination_number": 4.63, "oxygen_bond_angstrom": 2.115, "share_of_its_oxygens_on_Si": 0.61, "share_of_its_oxygens_on_Hf": 0.72}}, "Si_O_Si_bridges": 40, "oxygens_on_one_Si": 16, "O_O_bonds": 0}, "structure_from_the_learned_potentials": {"cell_angstrom": [10.5, 10.5, 28.0], "elements": "O Si O Si O O Si Si O Si O Si O O O O Si O O O O Si Si O O O Si O O O O O Si O O O O Si O O O O Si O O Si Si Si O O O Si O O Si O O O O O O Si Si O O O O O Si Si Si Si O Hf O O Hf O O O Hf Hf O O O Hf O Hf O Hf O O Hf O O O O Hf O O O O O Hf Hf O O Hf Hf O O Hf Hf O Hf O O Hf O O O O O O O O Hf O Hf O Hf O O O O O O Hf O O O Hf Hf Hf In In In O In O O O O O", "tags": "0011100001111100010101111001100101010111011010111111001101100000000000111122222221121211112122221211111121212222222221211112222111221212111121111111111111", "positions_angstrom": [[10.264, 2.8, 5.434], [2.263, 7.018, 6.978], [2.307, 8.113, 13.625], [8.476, 9.861, 13.525], [2.163, 6.738, 11.255], [3.798, 2.827, 8.223], [10.419, 5.594, 7.474], [8.931, 3.667, 5.943], [3.517, 6.931, 5.975], [1.754, 6.759, 12.812], [5.259, 1.303, 10.084], [3.953, 2.18, 9.701], [6.838, 3.44, 11.242], [6.283, 9.4, 10.674], [2.628, 7.058, 8.559], [5.298, 7.05, 7.799], [6.586, 6.3, 8.391], [6.388, 7.493, 12.428], [7.691, 7.498, 8.456], [8.95, 6.701, 10.675], [1.378, 5.684, 6.795], [9.113, 10.258, 10.509], [5.416, 8.354, 11.536], [9.097, 2.834, 9.985], [0.184, 0.436, 10.756], [4.754, 1.205, 6.282], [3.985, 2.627, 6.619], [7.899, 0.6, 9.812], [2.86, 4.836, 17.002], [5.816, 10.239, 8.252], [1.142, 0.468, 6.064], [4.446, 7.616, 10.44], [9.658, 3.0, 8.504], [4.045, 3.09, 15.347], [2.437, 2.69, 6.07], [0.179, 6.516, 12.996], [10.167, 6.987, 8.25], [5.585, 4.446, 10.868], [4.252, 3.527, 10.531], [4.369, 9.307, 12.384], [7.506, 3.908, 5.156], [2.299, 9.13, 10.442], [6.322, 0.155, 9.705], [3.308, 9.922, 7.374], [8.966, 4.47, 12.316], [5.055, 7.336, 6.212], [1.584, 10.482, 9.895], [9.07, 7.504, 9.328], [6.184, 5.504, 9.773], [8.932, 1.9, 12.306], [9.433, 9.054, 9.531], [3.084, 9.575, 13.262], [1.452, 8.335, 6.47], [1.031, 9.946, 8.471], [2.882, 7.626, 10.079], [2.609, 1.254, 9.974], [5.306, 8.948, 5.988], [9.676, 7.753, 18.071], [3.575, 9.826, 14.82], [5.923, 6.235, 5.346], [10.247, 4.506, 8.656], [1.723, 9.815, 7.049], [6.281, 4.722, 5.918], [6.855, 5.044, 7.407], [4.933, 3.802, 5.99], [8.547, 2.899, 7.325], [9.44, 5.187, 6.252], [0.447, 2.175, 7.919], [0.943, 2.064, 6.349], [4.836, 10.209, 6.947], [4.056, 3.751, 16.919], [8.428, 3.17, 11.433], [0.309, 8.226, 15.747], [9.303, 5.903, 18.634], [0.605, 6.356, 22.78], [0.6, 8.798, 22.842], [9.355, 2.41, 22.419], [2.351, 6.405, 20.822], [4.1, 6.355, 22.779], [2.352, 1.157, 20.838], [2.351, 7.651, 22.411], [0.304, 1.387, 12.914], [1.02, 2.5, 18.019], [9.351, 9.13, 21.028], [0.217, 2.858, 14.795], [5.854, 2.41, 22.419], [2.257, 0.101, 16.869], [5.726, 9.799, 18.486], [2.04, 0.245, 12.918], [0.131, 4.491, 13.502], [5.848, 6.409, 20.821], [9.77, 0.146, 14.162], [0.604, 4.992, 21.303], [2.352, 3.875, 21.022], [7.603, 8.798, 22.844], [0.602, 3.554, 22.838], [7.581, 10.104, 19.205], [9.352, 7.653, 22.412], [9.343, 0.936, 17.214], [7.13, 0.092, 14.001], [7.986, 2.786, 15.93], [0.943, 3.185, 12.349], [4.141, 5.339, 19.219], [10.08, 2.741, 16.702], [4.102, 10.244, 21.32], [0.662, 10.303, 19.141], [9.355, 6.405, 20.825], [2.408, 6.028, 18.562], [7.603, 10.246, 21.322], [5.854, 3.88, 21.024], [7.603, 1.112, 22.796], [2.353, 2.407, 22.42], [0.602, 10.244, 21.32], [9.356, 3.876, 21.02], [7.606, 4.992, 21.301], [0.606, 1.11, 22.796], [4.1, 8.796, 22.84], [9.344, 9.781, 18.357], [4.103, 1.11, 22.795], [9.506, 4.599, 17.126], [6.033, 5.04, 14.613], [2.26, 5.415, 13.657], [3.986, 10.393, 19.168], [5.853, 9.134, 21.032], [7.606, 3.554, 22.834], [5.853, 1.161, 20.838], [5.851, 7.652, 22.411], [7.572, 6.394, 17.073], [8.928, 7.611, 15.882], [5.74, 0.374, 16.799], [4.102, 4.991, 21.303], [2.351, 9.13, 21.029], [7.572, 5.115, 19.25], [9.353, 1.156, 20.839], [8.13, 9.263, 16.663], [7.6, 6.357, 22.774], [3.77, 2.361, 17.74], [2.206, 1.105, 18.696], [0.652, 5.314, 19.152], [5.492, 7.907, 18.182], [4.102, 3.553, 22.836], [5.926, 6.042, 18.578], [2.098, 8.794, 16.02], [7.414, 4.703, 15.846], [4.228, 4.66, 13.819], [3.983, 1.052, 15.951], [7.634, 0.728, 15.862], [8.5, 8.294, 14.04], [8.271, 6.656, 12.59], [2.56, 7.659, 17.501], [8.799, 5.745, 14.71], [5.532, 4.471, 17.198], [8.727, 9.661, 11.942], [4.993, 5.253, 12.098]]}, "structure_after_r2SCAN": {"cell_angstrom": [10.5, 10.5, 28.0], "elements": "O Si O Si O O Si Si O Si O Si O O O O Si O O O O Si Si O O O Si O O O O O Si O O O O Si O O O O Si O O Si Si Si O O O Si O O Si O O O O O O Si Si O O O O O Si Si Si Si O Hf O O Hf O O O Hf Hf O O O Hf O Hf O Hf O O Hf O O O O Hf O O O O O Hf Hf O O Hf Hf O O Hf Hf O Hf O O Hf O O O O O O O O Hf O Hf O Hf O O O O O O Hf O O O Hf Hf Hf In In In O In O O O O O", "tags": "0011100001111100010101111001100101010111011010111111001101100000000000111122222221121211112122221211111121212222222221211112222111221212111121111111111111", "positions_angstrom": [[10.264, 2.8, 5.434], [2.263, 7.018, 6.978], [2.228, 8.094, 13.628], [8.5, 9.809, 13.544], [2.155, 6.736, 11.254], [3.798, 2.827, 8.223], [10.419, 5.594, 7.474], [8.931, 3.667, 5.943], [3.517, 6.931, 5.975], [1.724, 6.73, 12.801], [5.234, 1.301, 10.086], [3.934, 2.187, 9.704], [6.818, 3.44, 11.243], [6.246, 9.421, 10.708], [2.628, 7.058, 8.559], [5.298, 7.05, 7.799], [6.586, 6.3, 8.391], [6.4, 7.465, 12.402], [7.691, 7.498, 8.456], [8.972, 6.688, 10.657], [1.378, 5.684, 6.795], [9.104, 10.254, 10.519], [5.404, 8.333, 11.541], [9.086, 2.83, 9.981], [0.174, 0.428, 10.752], [4.754, 1.205, 6.282], [3.985, 2.627, 6.619], [7.88, 0.592, 9.833], [2.757, 4.733, 17.006], [5.816, 10.239, 8.252], [1.142, 0.468, 6.064], [4.444, 7.613, 10.426], [9.658, 3.0, 8.504], [3.961, 3.019, 15.333], [2.437, 2.69, 6.07], [0.149, 6.484, 12.98], [10.167, 6.987, 8.25], [5.566, 4.453, 10.869], [4.234, 3.529, 10.54], [4.336, 9.226, 12.427], [7.506, 3.908, 5.156], [2.296, 9.13, 10.44], [6.301, 0.156, 9.717], [3.308, 9.922, 7.374], [8.949, 4.458, 12.309], [5.055, 7.336, 6.212], [1.576, 10.482, 9.896], [9.071, 7.508, 9.318], [6.171, 5.505, 9.772], [8.908, 1.894, 12.302], [9.422, 9.059, 9.533], [3.042, 9.545, 13.272], [1.452, 8.335, 6.47], [1.031, 9.946, 8.471], [2.876, 7.625, 10.078], [2.592, 1.259, 9.975], [5.306, 8.948, 5.988], [9.571, 7.622, 18.09], [3.518, 9.777, 14.831], [5.923, 6.235, 5.346], [10.247, 4.506, 8.656], [1.723, 9.815, 7.049], [6.281, 4.722, 5.918], [6.855, 5.044, 7.407], [4.933, 3.802, 5.99], [8.547, 2.899, 7.325], [9.44, 5.187, 6.252], [0.447, 2.175, 7.919], [0.943, 2.064, 6.349], [4.836, 10.209, 6.947], [3.959, 3.657, 16.91], [8.407, 3.162, 11.426], [0.223, 8.175, 15.803], [9.2, 5.768, 18.649], [0.5, 6.208, 22.79], [0.495, 8.65, 22.851], [9.25, 2.262, 22.428], [2.246, 6.257, 20.831], [3.995, 6.207, 22.788], [2.247, 1.009, 20.847], [2.246, 7.503, 22.42], [0.277, 1.374, 12.92], [0.934, 2.353, 17.997], [9.246, 8.982, 21.038], [0.147, 2.797, 14.78], [5.749, 2.262, 22.429], [2.181, -0.03, 16.881], [5.631, 9.67, 18.521], [2.026, 0.233, 12.906], [0.096, 4.467, 13.523], [5.743, 6.261, 20.83], [9.788, 0.1, 14.175], [0.499, 4.844, 21.313], [2.247, 3.727, 21.032], [7.498, 8.65, 22.853], [0.497, 3.406, 22.848], [7.492, 9.956, 19.222], [9.247, 7.505, 22.421], [9.242, 0.815, 17.244], [7.14, 0.017, 14.003], [7.9, 2.666, 15.916], [0.919, 3.172, 12.368], [4.036, 5.216, 19.228], [9.993, 2.603, 16.684], [3.997, 10.096, 21.329], [0.568, 10.171, 19.155], [9.25, 6.257, 20.834], [2.309, 5.917, 18.565], [7.498, 10.098, 21.331], [5.748, 3.732, 21.034], [7.498, 0.964, 22.806], [2.248, 2.259, 22.429], [0.497, 10.096, 21.33], [9.251, 3.728, 21.03], [7.5, 4.844, 21.31], [0.5, 0.962, 22.806], [3.995, 8.648, 22.849], [9.255, 9.652, 18.368], [3.998, 0.962, 22.805], [9.417, 4.437, 17.163], [5.979, 4.986, 14.63], [2.238, 5.404, 13.662], [3.882, 10.253, 19.182], [5.748, 8.986, 21.042], [7.501, 3.406, 22.844], [5.748, 1.013, 20.847], [5.746, 7.504, 22.42], [7.512, 6.263, 17.088], [8.855, 7.514, 15.9], [5.645, 0.244, 16.835], [3.997, 4.843, 21.312], [2.246, 8.982, 21.038], [7.465, 4.982, 19.262], [9.248, 1.008, 20.848], [8.044, 9.15, 16.667], [7.495, 6.209, 22.784], [3.684, 2.265, 17.733], [2.106, 0.958, 18.7], [0.558, 5.19, 19.162], [5.427, 7.78, 18.204], [3.996, 3.405, 22.845], [5.827, 5.906, 18.581], [2.031, 8.686, 15.994], [7.368, 4.596, 15.84], [4.196, 4.578, 13.799], [3.902, 0.968, 15.98], [7.527, 0.608, 15.902], [8.518, 8.234, 14.044], [8.284, 6.63, 12.563], [2.474, 7.525, 17.461], [8.783, 5.638, 14.736], [5.435, 4.369, 17.188], [8.749, 9.645, 11.954], [4.972, 5.257, 12.107]]}, "run_times": ["melt and quench of 2 cells with the learned potential PET-MAD, 64 runs (154 atoms): 1,990 to 5,156 s each on 4 vCPUs (AMD EPYC, Intel Xeon).", "r²SCAN relaxation, 127 runs (154 atoms): 94 to 569 s each on 16 vCPUs (AMD EPYC, Intel Xeon).", "HSE06 single point, 4 runs (154 atoms): 332 to 412 s each on 16 vCPUs (AMD EPYC)."]}